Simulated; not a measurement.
{"material": "amorphous SiO₂/largely crystalline HfO₂ with an oxide layer of 75% Be and 25% Ti", "family": "dipole layers between amorphous silica and largely crystalline hafnia", "design": {"dopant": "Ti", "codopant": "Be", "share": 75}, "added_cations_1e14_per_cm2": {"Be": 5.44, "Ti": 1.81}, "method": "Learned potentials made this structure. NEP89 quenched the two films, and PET-MAD relaxed them, and then, with every mass set to 25 u, melted the middle of the stack at 5000 K, held it at 3200 K for 4.5 ps, cooled it to 1400 K in 9 ps and then to 100 K, and relaxed it. r²SCAN at 500 eV (PAW, Γ point, dipole correction) then relaxed it for up to 12 steps, towards 0.12 eV/Å. Atoms tagged 0 stayed where the potentials put them, and those tagged 2 moved as one body. The undoped stacks' and crystalline oxides' values were calculated beforehand in the DFT code, with the same PAW files. A threshold shift is the vacuum step of a blank, which is the same stack with a layer of HfO₂, less this stack's.", "check_against_measurements": "This method missed its check: for six elements, differences between mean shifts were 0.32 V off, where 0.25 was allowed and predicting no change gives 0.44. That supports a large change's direction, and not its size. The other quantities are unchecked. No measured shift was compared for Be. Measured with Ti alone, in other stacks: about +0.25 V for 1 nm of its oxide (Maeng et al., Applied Physics Letters 96, 082905, 2010).", "limits": "There is no silicon channel, gate metal or fixed charge, and the layer was put at the interface by hand. The potentials have no explicit long-range electrostatics. PET-MAD's energies favour large dipoles more than r²SCAN's do, so it probably exaggerates differences between layers. The slab's free faces can set its gap. The melt's height is fixed by an assumed volume for each oxide, which the added thickness mostly repeats.", "note": "This is one small glass. Its step scatters from glass to glass by 0.6 to 1.2 V, depending on the layer, so only the mean of many is a prediction. A state's shares are as the DFT code divides it among the atoms, and another division would give other shares.", "zero_of_the_shifts": "The blank only adds HfO₂ to HfO₂, which should shift nothing, yet its vacuum step lies 0.26 ± 0.05 V from that of the stack with no layer, for an unknown cause. So the zero of these shifts is unsure by about that much, and those from the blank were mostly more negative than the measured ones.", "threshold_shift_of_all_cells_V": {"mean": 0.125, "standard_error": 0.074, "cells": 128, "mean_from_the_stack_with_no_layer": 0.389}, "r2SCAN": {"vacuum_step_hafnia_less_silica_eV": -1.363, "slab_gap_eV": 3.552, "highest_filled_state_shares": {"O": 0.95, "Si": 0.0, "Hf": 0.03, "Be": 0.0, "Ti": 0.02}, "lowest_empty_state_shares": {"O": 0.22, "Si": 0.01, "Hf": 0.02, "Be": 0.01, "Ti": 0.74}, "threshold_shift_V": 0.336, "largest_force_left_eV_per_angstrom": 0.233, "dopants": {"Be": {"effective_coordination_number": 3.04, "oxygen_bond_angstrom": 1.568, "share_of_its_oxygens_on_Si": 0.38, "share_of_its_oxygens_on_Hf": 0.56}, "Ti": {"effective_coordination_number": 3.87, "oxygen_bond_angstrom": 1.833, "share_of_its_oxygens_on_Si": 0.25, "share_of_its_oxygens_on_Hf": 0.62}}, "Si_O_Si_bridges": 43, "oxygens_on_one_Si": 10, "O_O_bonds": 0}, "structure_from_the_learned_potentials": {"cell_angstrom": [10.5, 10.5, 28.0], "elements": "O Si O Si O O O O O O Si O Si O O O O Si O Si O O O Si O O Si O O O O Si Si Si O O Si O Si O O O O O O O Si Si Si O Si O Si Si O Si O O O O Si O Si Si O O O O O O Si O O Hf O O O O O O O Hf O O Hf O O Hf Hf Hf Hf O O O O O Hf O O O O O Hf O Hf Hf Hf O Hf O Hf Hf O O O Hf O Hf Hf O O O O Hf O O O O O O Hf O O Hf O O Hf O O Hf Hf O O O O O O Be O Be O O O Be O O Be Ti Be Ti O Be", "tags": "100011000101101101011011100110011111000111001110001001111000010000000100112112122211122211122211212112212121122112112112212212222112221121122211111111111111111111", "positions_angstrom": [[1.061, 2.977, 10.428], [8.499, 0.38, 6.559], [6.005, 5.307, 8.151], [9.253, 5.872, 7.094], [6.414, 0.289, 12.933], [6.754, 3.764, 10.316], [2.183, 1.842, 8.34], [8.112, 10.235, 8.002], [0.698, 2.908, 6.419], [7.609, 7.058, 10.488], [9.8, 2.844, 7.266], [9.707, 5.774, 10.684], [0.964, 1.696, 9.438], [5.594, 0.103, 7.532], [2.776, 3.777, 12.147], [8.644, 1.393, 11.825], [1.512, 9.627, 8.008], [6.62, 8.296, 10.799], [10.091, 1.973, 8.603], [9.144, 7.108, 9.946], [4.284, 4.124, 9.832], [7.318, 10.379, 5.547], [6.722, 0.841, 10.083], [3.714, 4.812, 11.216], [7.713, 9.346, 11.462], [7.854, 5.862, 6.262], [1.434, 7.113, 6.245], [10.27, 10.043, 12.531], [2.859, 8.508, 9.906], [1.994, 0.681, 5.979], [9.397, 4.352, 7.632], [0.467, 9.463, 11.176], [9.876, 1.083, 12.908], [1.194, 3.326, 12.001], [2.924, 5.423, 17.001], [6.207, 8.95, 9.374], [5.011, 2.874, 6.344], [5.503, 6.865, 6.044], [4.252, 7.87, 6.052], [5.429, 7.998, 11.804], [8.717, 6.398, 15.507], [0.874, 0.301, 10.31], [9.069, 6.907, 8.357], [4.816, 9.271, 5.336], [10.067, 8.413, 10.31], [2.887, 6.138, 11.095], [6.464, 4.115, 11.892], [2.5, 8.381, 8.4], [2.096, 2.129, 6.735], [8.59, 2.023, 6.536], [9.489, 7.468, 14.585], [5.71, 4.23, 5.763], [5.738, 3.947, 9.027], [9.392, 5.422, 12.227], [7.844, 4.762, 12.567], [7.373, 0.419, 11.553], [0.109, 4.418, 12.586], [1.685, 7.072, 7.864], [0.053, 6.23, 6.126], [9.991, 10.393, 6.253], [1.025, 9.971, 6.478], [5.165, 5.136, 12.03], [6.66, 10.376, 8.714], [6.28, 5.552, 6.55], [3.852, 8.416, 7.518], [5.303, 1.534, 5.462], [3.381, 3.003, 6.31], [5.571, 2.79, 7.888], [1.128, 8.597, 5.65], [6.638, 8.84, 16.643], [5.718, 0.02, 5.909], [2.946, 6.941, 5.559], [3.117, 3.0, 17.291], [6.572, 9.045, 14.605], [6.584, 9.297, 20.844], [8.276, 5.387, 19.074], [1.151, 2.779, 18.857], [6.582, 4.05, 20.846], [10.406, 5.134, 17.181], [8.334, 3.724, 22.657], [8.334, 8.975, 22.658], [4.832, 5.164, 21.139], [4.996, 7.86, 18.607], [0.001, 8.302, 17.556], [8.591, 9.493, 17.294], [10.083, 9.298, 20.841], [1.34, 1.282, 22.604], [8.332, 10.413, 21.131], [9.254, 2.146, 16.116], [2.949, 1.477, 18.547], [7.123, 5.258, 15.121], [10.086, 1.323, 20.65], [4.834, 1.282, 22.604], [3.08, 4.051, 20.846], [8.962, 2.496, 18.368], [4.842, 9.81, 15.251], [4.834, 10.412, 21.132], [4.768, 0.239, 18.881], [1.331, 3.722, 22.664], [4.337, 1.654, 14.29], [8.017, 3.609, 15.53], [6.583, 6.574, 20.655], [3.082, 7.828, 22.236], [2.896, 8.334, 17.328], [3.082, 2.575, 22.231], [4.678, 4.25, 17.095], [10.083, 2.577, 22.232], [0.582, 7.752, 14.802], [1.344, 9.706, 16.91], [1.329, 8.975, 22.658], [1.333, 5.162, 21.139], [9.949, 6.501, 18.481], [8.629, 8.856, 14.875], [3.086, 1.328, 20.644], [8.187, 10.4, 19.043], [3.166, 6.681, 18.518], [4.829, 3.722, 22.66], [6.662, 6.65, 18.579], [4.69, 9.415, 17.326], [10.086, 4.047, 20.845], [8.326, 1.285, 22.602], [1.561, 0.022, 18.822], [1.339, 6.534, 22.608], [1.332, 10.414, 21.131], [8.248, 7.799, 18.412], [3.088, 6.578, 20.652], [3.082, 9.302, 20.849], [10.083, 6.574, 20.654], [8.335, 6.534, 22.61], [9.387, 6.808, 13.073], [7.159, 1.661, 18.524], [6.581, 1.324, 20.646], [4.834, 8.972, 22.658], [6.584, 7.826, 22.236], [5.901, 2.897, 12.851], [5.686, 2.835, 18.02], [10.083, 7.83, 22.234], [1.377, 5.787, 19.086], [4.763, 5.344, 18.966], [6.581, 2.577, 22.229], [8.335, 5.164, 21.137], [4.833, 6.531, 22.614], [0.615, 2.895, 16.164], [7.576, 0.849, 16.734], [5.171, 4.235, 15.092], [6.173, 7.169, 14.169], [10.143, 0.238, 16.714], [10.218, 2.306, 19.278], [1.611, 8.52, 11.962], [5.507, 1.426, 13.317], [6.298, 5.68, 16.865], [3.528, 7.556, 13.658], [0.74, 1.968, 12.762], [4.972, 7.263, 13.073], [9.26, 1.277, 14.345], [3.188, 0.41, 16.798], [3.64, 0.398, 15.131], [1.33, 4.018, 17.355], [2.631, 7.605, 11.048], [2.029, 8.435, 13.838], [2.224, 9.964, 14.795], [4.812, 3.121, 14.158]]}, "structure_after_r2SCAN": {"cell_angstrom": [10.5, 10.5, 28.0], "elements": "O Si O Si O O O O O O Si O Si O O O O Si O Si O O O Si O O Si O O O O Si Si Si O O Si O Si O O O O O O O Si Si Si O Si O Si Si O Si O O O O Si O Si Si O O O O O O Si O O Hf O O O O O O O Hf O O Hf O O Hf Hf Hf Hf O O O O O Hf O O O O O Hf O Hf Hf Hf O Hf O Hf Hf O O O Hf O Hf Hf O O O O Hf O O O O O O Hf O O Hf O O Hf O O Hf Hf O O O O O O Be O Be O O O Be O O Be Ti Be Ti O Be", "tags": "100011000101101101011011100110011111000111001110001001111000010000000100112112122211122211122211212112212121122112112112212212222112221121122211111111111111111111", "positions_angstrom": [[1.103, 3.013, 10.401], [8.499, 0.38, 6.559], [6.005, 5.307, 8.151], [9.253, 5.872, 7.094], [6.64, 0.371, 12.844], [6.843, 3.785, 10.222], [2.183, 1.842, 8.34], [8.112, 10.235, 8.002], [0.698, 2.908, 6.419], [7.738, 7.076, 10.517], [9.8, 2.844, 7.266], [9.882, 5.854, 10.729], [0.977, 1.719, 9.432], [5.594, 0.103, 7.532], [2.88, 3.796, 12.122], [8.849, 1.402, 11.651], [1.512, 9.627, 8.008], [6.727, 8.311, 10.761], [10.091, 1.973, 8.603], [9.26, 7.131, 9.94], [4.316, 4.12, 9.843], [7.318, 10.379, 5.547], [6.761, 0.863, 10.052], [3.815, 4.845, 11.23], [7.837, 9.374, 11.387], [7.854, 5.862, 6.262], [1.434, 7.113, 6.245], [10.388, 10.042, 12.496], [2.892, 8.524, 9.89], [1.994, 0.681, 5.979], [9.397, 4.352, 7.632], [0.616, 9.476, 11.155], [10.025, 1.1, 12.804], [1.321, 3.319, 11.97], [3.472, 5.739, 16.755], [6.267, 8.934, 9.347], [5.011, 2.874, 6.344], [5.503, 6.865, 6.044], [4.252, 7.87, 6.052], [5.509, 8.041, 11.73], [9.036, 6.732, 15.769], [0.966, 0.325, 10.294], [9.069, 6.907, 8.357], [4.816, 9.271, 5.336], [10.21, 8.421, 10.292], [3.001, 6.179, 11.126], [6.595, 4.159, 11.787], [2.5, 8.381, 8.4], [2.096, 2.129, 6.735], [8.59, 2.023, 6.536], [9.793, 7.564, 14.62], [5.71, 4.23, 5.763], [5.738, 3.947, 9.027], [9.529, 5.391, 12.227], [7.972, 4.779, 12.445], [7.546, 0.462, 11.443], [0.224, 4.377, 12.583], [1.685, 7.072, 7.864], [0.053, 6.23, 6.126], [9.991, 10.393, 6.253], [1.025, 9.971, 6.478], [5.294, 5.15, 11.976], [6.66, 10.376, 8.714], [6.28, 5.552, 6.55], [3.852, 8.416, 7.518], [5.303, 1.534, 5.462], [3.381, 3.003, 6.31], [5.571, 2.79, 7.888], [1.128, 8.597, 5.65], [7.088, 9.078, 16.475], [5.718, 0.02, 5.909], [2.946, 6.941, 5.559], [3.533, 3.273, 16.845], [6.963, 9.242, 14.434], [7.117, 9.686, 20.586], [8.794, 5.718, 18.785], [1.58, 3.115, 18.485], [7.114, 4.439, 20.587], [11.022, 5.472, 16.863], [8.867, 4.113, 22.398], [8.866, 9.364, 22.399], [5.364, 5.553, 20.881], [5.485, 8.147, 18.395], [0.45, 8.637, 17.302], [9.028, 9.782, 17.107], [10.615, 9.687, 20.582], [1.873, 1.67, 22.346], [8.865, 10.802, 20.872], [9.627, 2.392, 15.895], [3.641, 1.889, 18.262], [7.571, 5.539, 14.905], [10.618, 1.712, 20.391], [5.367, 1.67, 22.345], [3.613, 4.44, 20.588], [9.352, 2.803, 18.103], [5.194, 9.92, 15.053], [5.367, 10.801, 20.873], [5.361, 0.524, 18.65], [1.864, 4.111, 22.406], [4.608, 1.786, 14.194], [8.534, 3.937, 15.275], [7.116, 6.963, 20.396], [3.615, 8.217, 21.977], [3.326, 8.66, 17.192], [3.615, 2.964, 21.973], [5.12, 4.557, 16.901], [10.616, 2.966, 21.974], [0.894, 7.719, 14.631], [1.798, 10.084, 16.84], [1.861, 9.364, 22.4], [1.866, 5.551, 20.88], [10.451, 6.804, 18.181], [9.012, 9.006, 14.686], [3.618, 1.717, 20.385], [8.651, 10.781, 18.799], [3.654, 6.985, 18.283], [5.361, 4.111, 22.401], [7.186, 6.99, 18.302], [5.16, 9.671, 17.146], [10.619, 4.436, 20.587], [8.859, 1.674, 22.343], [2.136, 0.44, 18.641], [1.872, 6.923, 22.349], [1.864, 10.803, 20.872], [8.754, 8.177, 18.312], [3.62, 6.967, 20.393], [3.614, 9.691, 20.591], [10.615, 6.962, 20.396], [8.868, 6.922, 22.351], [9.388, 6.62, 13.298], [7.523, 1.953, 18.294], [7.114, 1.713, 20.387], [5.367, 9.36, 22.399], [7.117, 8.214, 21.978], [6.122, 2.91, 12.709], [5.798, 3.003, 17.989], [10.616, 8.219, 21.975], [1.86, 6.207, 18.85], [5.277, 5.658, 18.735], [7.114, 2.965, 21.971], [8.868, 5.552, 20.878], [5.366, 6.92, 22.355], [0.981, 3.11, 15.753], [7.895, 1.142, 16.518], [5.702, 4.366, 14.922], [6.512, 7.367, 14.034], [10.561, 0.563, 16.56], [10.674, 2.621, 18.97], [1.79, 8.591, 11.971], [5.693, 1.488, 13.176], [6.728, 5.906, 16.65], [3.773, 7.603, 13.665], [0.926, 1.93, 12.698], [5.206, 7.411, 13.08], [9.352, 1.372, 14.201], [3.704, 0.693, 16.615], [3.993, 0.53, 14.997], [1.773, 4.187, 16.934], [2.772, 7.645, 11.066], [2.317, 8.543, 13.82], [2.536, 10.112, 14.73], [5.219, 3.207, 14.094]]}, "run_times": ["melt and quench of 2 cells with the learned potential PET-MAD, 64 runs (162 atoms): 3,351 to 7,059 s each on 4 vCPUs (AMD EPYC).", "r²SCAN relaxation, 128 runs (162 atoms): 124 to 1,234 s each on 16 vCPUs (AMD EPYC, Intel Xeon).", "HSE06 single point, 4 runs (162 atoms): 381 to 1,154 s each on 16 vCPUs (AMD EPYC, Intel Xeon)."]}